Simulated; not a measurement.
{"formula": "BaZnCo2F8", "space_group": "P-1", "property": "orbital make-up of the electronic states", "method": {"name": "r²SCAN+U (U = 2.3 eV on Co), with Löwdin's projections of the states", "program": "our DFT code", "known_error": "In our tests on eleven compounds of Cr to Ni, VASP's U, which acts on other orbitals than our DFT code's, gave the d states 1 to 9 points more of the valence edge, in one made the lowest empty state another band's, and moved the d states' centre up by up to 0.4 eV and the anion's p down by up to 0.6 in the five where those were compared, while another choice of orbitals often changes a share by 10 to 60% of itself."}, "notes": ["Our DFT code projects the states on free atoms' orbitals, made orthogonal by Löwdin's method, and our own script averages over energy, so counts and shares are approximate.", "A shell's centre is the mean energy of the middle 80% of its filled states, over all its element's atoms, and its marks are the means around their 10% and 90% points. Its count includes its share of the bonds, so a formally empty shell has one too.", "What a shell has below the lowest energy that is counted, as in the 2s bands of N, O and F, is left out, so its count can be short.", "In our tests against measurement (in arXiv:1505.05245 and arXiv:2007.11150), r²SCAN put the d states of Zn and Cd 1.6 to 3.2 eV too high.", "Energies are from the valence-band top, and states are counted down to −12 eV, or −17 for Ba 5p and Zn 3d. A shell may have gaps between its marks, so its centre is a mean and needn't be a level. Weight in a distant band can pull a mark far out, and the centre too.", "The U lowers the filled states of the shell that it acts on and raises the empty ones, so these figures depend on its size.", "The shares of the highest filled and the lowest empty state are means over any states that are degenerate with them. Those within 0.3 eV can differ, since a flatter band nearby can outweigh that state.", "The rest of the states lies in shells that aren't named, such as most elements' outer s, or in no orbital, as between the atoms. At the lowest empty state it is so large that the named shells are a poor description. Most metals' empty p shells aren't projected on, so their neighbours' counts and shares take in part of that weight.", "The empty d shell of Ba is projected on for the shares, and not for the counts.", "The d shell of Ba is wide enough to take in part of the neighbours' states, so its weight in the filled states can be too high.", "These states are calculated without spin–orbit coupling, which would split Ba 5p.", "The remaining notes are on the crystal's structure and ground state.", "In our tests on five chlorides and bromides, the gap in r²SCAN with a U was up to 1.5 eV too narrow. We have tested no fluoride, whose gap may be several eV too narrow.", "r²SCAN+U can choose the wrong magnetic order, or give one to a crystal that really has none."], "caution": "The crystal's structure or ground state is in some doubt; see the notes after the results.", "structure": {"cell": {"a": 4.456, "b": 4.973, "c": 7.77, "alpha": 94.18, "beta": 92.9, "gamma": 93.1}, "sites": [["Ba", "1a", 0, 0, 0], ["Zn", "1b", 0, 0, 0.5], ["Co", "2i", 0.48, 0.5321, 0.6933], ["F", "2i", 0.1342, 0.2361, 0.3175], ["F", "2i", 0.1784, 0.2363, 0.7163], ["F", "2i", 0.3435, 0.7302, 0.4861], ["F", "2i", 0.4532, 0.7283, 0.9169]], "relaxed_in": "r²SCAN+U (U = 2.3 eV on Co)", "starting_structure": "a calculated one from the Alexandria database"}, "values": {"filled_shells": {"Ba 5p": {"electrons_per_atom": 5.9, "centre_eV": -10.38, "lower_mark_eV": -10.5, "upper_mark_eV": -8.9}, "Zn 3d": {"electrons_per_atom": 10.0, "centre_eV": -4.0, "lower_mark_eV": -5.5, "upper_mark_eV": -2.1}, "Co 3d": {"electrons_per_atom": 7.1, "centre_eV": -2.21, "lower_mark_eV": -5.2, "upper_mark_eV": -0.1}, "F 2p": {"electrons_per_atom": 5.8, "centre_eV": -3.53, "lower_mark_eV": -5.5, "upper_mark_eV": -1.8}}, "shares_within_0.3_eV_of_the_valence_band_top_percent": {"Co 3d": 83, "F 2p": 15, "Zn 3d": 1, "the rest": 1}, "shares_within_0.3_eV_of_the_conduction_band_bottom_percent": {"Co 3d": 73, "F 2p": 3, "Ba 5d": 2, "the rest": 22}, "shares_of_the_highest_filled_state_percent": {"Co 3d": 82, "F 2p": 17}, "shares_of_the_lowest_empty_state_percent": {"Co 3d": 33, "Ba 5d": 3, "F 2p": 2, "the rest": 62}}, "ground_state": {"method": "r²SCAN+U", "program": "our DFT code", "energy_above_hull_meV_per_atom": 105, "magnetic_order": "antiferromagnetic"}, "notes_on_the_results": {"notes": ["The highest energy at which Ba 5p holds most of the states is −10.21 eV, and the next band begins 3.85 eV above that.", "The remaining notes are on the crystal's structure and ground state.", "The electrons with a U may settle in several states, and this is the lowest that a search found in this cell."]}, "run_times": {"this_property": ["Our DFT code, r²SCAN+U single point with density of states, 2 runs (24 atoms, 80 k-points, 539-point k-mesh for the density of states, spin-polarised): 4.5 to 4.8 min each on 16 vCPUs (AMD EPYC).", "Of these, the runs added for the analysis of the shells (methods run: r²SCAN+U) used 76 vCPU-minutes.", "Of these, the runs added for the analysis of the band edges (methods run: r²SCAN+U) used 71 vCPU-minutes.", "A calculation may also rest on runs that weren't added for it."]}}